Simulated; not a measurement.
{"series": "Loss of an alkene from NHtBu in Ge(NHtBu)Z3, in the gas", "what_changes": "the ligand Z, which stays", "about": "These values are gathered from the members' own records, and the series may have further members that aren't given here. A pair of members is compared in the methods that have both. The methods disagree on it if two put it in opposite orders, each by more than any stated margin, and it's otherwise too close to tell if one is within that margin. Signs are counted likewise. A percentage is null where the mean size is within the margin. Agreement between methods doesn't show that they're right.", "quantities": [{"quantity": "the reaction's enthalpy at 298 K, in kJ/mol", "methods_and_checks": ["Single points, in Gaussian bases, on PBE0-D3(BJ) structures, with shared vibrational and spin–orbit terms. CCSD(T) is in a triple-zeta basis, with MP2's correction to quadruple zeta. A member may never have been made. The check that follows covers only the members that are marked as within it. On 16 measured enthalpies of reductive elimination (of H2, CH4, SiH4 or a halogen, mostly from groups 13 and 14), ωB97M-V is off by a mean of 11 kJ/mol (3.7%), and passes the marks that were set beforehand."], "members": [{"member": "GeH3(NHtBu) (Z = H)", "ωB97M-V": 62.8, "PBE0-D3(BJ)": 68.0, "r²SCAN-D4": 61.3, "ωB97M(2)": 65.7, "CCSD(T)": 63.2}, {"member": "GeMe3(NHtBu) (Z = Me)", "ωB97M-V": 61.7, "PBE0-D3(BJ)": 65.9, "r²SCAN-D4": 58.9, "ωB97M(2)": 63.9, "CCSD(T)": 61.7}, {"member": "GeCl3(NHtBu) (Z = Cl)", "ωB97M-V": 69.6, "PBE0-D3(BJ)": 74.9, "r²SCAN-D4": 67.0, "ωB97M(2)": 72.7, "CCSD(T)": 69.8}, {"member": "Ge(NHtBu)4 (Z = NHtBu, tert-butylamido)", "ωB97M-V": 59.8, "PBE0-D3(BJ)": 63.6, "r²SCAN-D4": 54.5, "ωB97M(2)": 60.4}], "agreement": {"margin": 4.0, "all methods": {"on_each_member's_sign": {"agree": 4, "disagree": 0}, "on_each_pair's_order": {"agree": 3, "disagree": 0, "too_close_to_tell": 3}}, "PBE0-D3(BJ) against ωB97M-V": {"on_each_member's_sign": {"agree": 4, "disagree": 0}, "on_each_pair's_order": {"agree": 3, "disagree": 0, "too_close_to_tell": 3}, "mean_difference": 4.63, "mean_absolute_difference_as_percent_of_the_mean_size": 7.3, "mean_absolute_difference_in_changes_between_members_as_percent_of_their_mean_size": 18.0}, "r²SCAN-D4 against ωB97M-V": {"on_each_member's_sign": {"agree": 4, "disagree": 0}, "on_each_pair's_order": {"agree": 3, "disagree": 0, "too_close_to_tell": 3}, "mean_difference": -3.05, "mean_absolute_difference_as_percent_of_the_mean_size": 4.8, "mean_absolute_difference_in_changes_between_members_as_percent_of_their_mean_size": 38.0}, "ωB97M(2) against ωB97M-V": {"on_each_member's_sign": {"agree": 4, "disagree": 0}, "on_each_pair's_order": {"agree": 3, "disagree": 0, "too_close_to_tell": 3}, "mean_difference": 2.2, "mean_absolute_difference_as_percent_of_the_mean_size": 3.5, "mean_absolute_difference_in_changes_between_members_as_percent_of_their_mean_size": 26.9}, "CCSD(T) against ωB97M-V": {"on_each_member's_sign": {"agree": 3, "disagree": 0}, "on_each_pair's_order": {"agree": 2, "disagree": 0, "too_close_to_tell": 1}, "mean_difference": 0.2, "mean_absolute_difference_as_percent_of_the_mean_size": 0.3, "mean_absolute_difference_in_changes_between_members_as_percent_of_their_mean_size": 5.1}}}, {"quantity": "the saddle point's enthalpy over the separate reactants at 298 K, in kJ/mol", "methods_and_checks": ["Single points, in Gaussian bases, on PBE0-D3(BJ) structures, with shared vibrational and spin–orbit terms. CCSD(T) is in a triple-zeta basis, with MP2's correction to quadruple zeta. A member may never have been made. The check that follows covers only the members that are marked as within it. A check on 9 measured activation energies (of β-hydride elimination from alkyls of B, Al and Ga, and of the decay of SiH4, Si2H6 and GeH4) missed its marks, as only 5 gave a saddle in PBE0. With ωB97M-V added for such saddles, 9 of the same cases give one, and ωB97M-V is off by a mean of 10 kJ/mol (6.3%), and most on Si2H6, whose saddle lies under its products. Its changes between like molecules are 83% off, and too few are clear for a verdict."], "members": [{"member": "GeH3(NHtBu) (Z = H)", "ωB97M-V": 281.6, "PBE0-D3(BJ)": 271.0, "r²SCAN-D4": 264.3, "ωB97M(2)": 284.5, "CCSD(T)": 283.2}, {"member": "GeMe3(NHtBu) (Z = Me)", "ωB97M-V": 275.2, "PBE0-D3(BJ)": 265.7, "r²SCAN-D4": 261.9, "ωB97M(2)": 278.2, "CCSD(T)": 277.4}, {"member": "GeCl3(NHtBu) (Z = Cl)", "ωB97M-V": 266.5, "PBE0-D3(BJ)": 253.9, "r²SCAN-D4": 233.1, "ωB97M(2)": 270.7, "CCSD(T)": 273.0}, {"member": "Ge(NHtBu)4 (Z = NHtBu, tert-butylamido)", "ωB97M-V": 265.9, "PBE0-D3(BJ)": 259.2, "r²SCAN-D4": 255.9, "ωB97M(2)": 268.9}], "agreement": {"margin": 4.0, "all methods": {"on_each_member's_sign": {"agree": 4, "disagree": 0}, "on_each_pair's_order": {"agree": 4, "disagree": 0, "too_close_to_tell": 2}}, "PBE0-D3(BJ) against ωB97M-V": {"on_each_member's_sign": {"agree": 4, "disagree": 0}, "on_each_pair's_order": {"agree": 5, "disagree": 0, "too_close_to_tell": 1}, "mean_difference": -9.85, "mean_absolute_difference_as_percent_of_the_mean_size": 3.6, "mean_absolute_difference_in_changes_between_members_as_percent_of_their_mean_size": 33.7}, "r²SCAN-D4 against ωB97M-V": {"on_each_member's_sign": {"agree": 4, "disagree": 0}, "on_each_pair's_order": {"agree": 4, "disagree": 0, "too_close_to_tell": 2}, "mean_difference": -18.5, "mean_absolute_difference_as_percent_of_the_mean_size": 6.8, "mean_absolute_difference_in_changes_between_members_as_percent_of_their_mean_size": 133.0}, "ωB97M(2) against ωB97M-V": {"on_each_member's_sign": {"agree": 4, "disagree": 0}, "on_each_pair's_order": {"agree": 5, "disagree": 0, "too_close_to_tell": 1}, "mean_difference": 3.27, "mean_absolute_difference_as_percent_of_the_mean_size": 1.2, "mean_absolute_difference_in_changes_between_members_as_percent_of_their_mean_size": 7.0}, "CCSD(T) against ωB97M-V": {"on_each_member's_sign": {"agree": 3, "disagree": 0}, "on_each_pair's_order": {"agree": 3, "disagree": 0}, "mean_difference": 3.43, "mean_absolute_difference_as_percent_of_the_mean_size": 1.3, "mean_absolute_difference_in_changes_between_members_as_percent_of_their_mean_size": 32.5}}}]}